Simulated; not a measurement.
{"subject": "A step of wet etching: the Si–H bond of Si(SiH₃)F₂–H, attacked in water by OH⁻, with 3 further water molecules", "context": "The cluster is a free molecule that stands for one site of silicon, with no lattice to hold it. The etchant is met in TMAH, KOH and ammonia baths. Clusters and etchants are crossed systematically, so this needn't be a workable etch, and one step's rate isn't a film's etch rate.", "cluster_smiles": "F[Si:1](F)([SiH3])[H:2]", "etchant_smiles": "[OH-:3]", "numbered_atoms": "1 is the centre, 2 leaves it, and 3 or an atom like it attacks. Protons on N, O, S and halogens are free to move, so the names are of the starting forms.", "total_charge": -1, "method": {"search": "A learned potential (OrbMol-v2), with a correction for the solvent that we fitted to DFT, searched at random for the complexes, intermediates and saddles, with protons passing directly or by way of the other molecules. It kept only paths on which the named etchant breaks the named bond, though a water may bind the centre too, and which leave the cluster's other bonds whole. So an attack by another of the molecules, on another bond or on a capping group may be faster. Most of that search ran on a quicker network that we taught to copy the potential, which then refined the lowest. All structures are closed shells, so no path by way of radicals, or of the solid's own electrons and holes, was searched.", "structures_and_vibrations": "B3LYP-D4 in PySCF, in a C-PCM continuum of water with SMD's radii (but at least 2 Å for metals), then converged the lowest candidates, followed each saddle downhill to both its ends by relaxations in short steps, and gave the vibrations, by differences of its forces. Its basis is def2-SVP on H to F, and def2-TZVP on heavier atoms without the main groups' f functions, with diffuse functions on N, chalcogens and halogens. Every structure, vibration and energy here is from DFT or beyond. ", "energies": "Final energies are single points by PySCF, in the def2-TZVPD basis with density fitting, in SMD's continuum of water at 25 °C, with SMD18's radii for Br and I and at least 2 Å for each metal. Elements past Kr have def2's scalar-relativistic core potentials, and there is no other relativity, no spin–orbit coupling and no counterpoise correction. The second continuum is C-PCM, with 1.2 times the van der Waals radii (1.32 Å for H, and at least 2.4 Å for metals) and no surface tensions. The values in a vacuum are on the same structures. There most ions with two or more negative charges don't bind their last electrons, which only the basis holds in. CCSD(T) is a composite estimate of its basis limit in a vacuum, with ωB97M-V's solvation energy added: Hartree–Fock in quadruple zeta, MP2's correlation extrapolated from triple and quadruple zeta (both by PySCF), and Psi4's DLPNO-CCSD(T) less its local MP2 in triple zeta, with its normal cut-offs, but for a tight one on pairs and looser ones on triples. The bases are jun-cc-pV(n+d)Z for H, B to F and Al to Cl, cc-pwCVnZ for the d block, and aug-cc-pwCVnZ less its highest diffuse shell for the heavier p block, with core potentials from Cu on. The d block's outer cores and the heavier p block's d shells are correlated, and other cores are frozen. On 14 small reactions of ours, the local approximation was 0.014 eV (0.6% of their mean size) from canonical CCSD(T) on average, and at most 0.04 eV (3%), and bound every complex a little too weakly.", "charges_and_bond_orders": "Charges, Wiberg's bond orders (both in intrinsic atomic orbitals) and frontier levels are ωB97M-V's in SMD. Atoms are numbered by their lines in that point's own structure, and angles are in degrees.", "free_energies": "A free energy adds to each method's energy the zero-point and thermal terms of a rigid rotor and harmonic oscillator, with Grimme's free-rotor entropy for soft modes, at 1 mol/L. Each state is the lowest arrangement that was found for it, with no symmetry number or entropy of conformers, so values are for one bond. Changes of conformer and of hydrogen bonds, the moves of protons away from an intermediate's centre or within the reactants' and products' complexes, and a metal's uptake of water are all taken to be fast.", "barriers_and_rates": "The barrier is the largest rise in free energy along the path, from the separate reactants, their complex, or any intermediate that is reached before that rise's top. B3LYP-D4, with estimated thermal terms, judges which minima off the path are so reached. But where such a minimum seemed deep enough to raise the barrier, and its way in lay within about 30 kJ/mol of that top, ωB97M-V at 25 °C settles it for all methods. Every method's barrier is along the path that is lowest by ωB97M-V, which needn't be its own lowest. Rates are Eyring's, with no tunnelling or recrossing. The continuum is that of pure water at 25 °C at every temperature, which is a rough stand-in for a hot or concentrated bath, and its own entropy is counted in the energy. Bringing molecules together costs a gas's entropy here, so a barrier from the separate reactants probably grows too fast with temperature, by roughly 15 kJ/mol in 100 K, and these rates give no reliable activation energy."}, "known_errors": "These calculations missed their check against measurements, in every method. On 31 measured rates of molecules in water, ωB97M-V's barriers are 13 kJ/mol (17%) off on average, which is over a hundredfold in rate. It orders 49 of 53 clearly different pairs of molecules' rates rightly, but its differences are about as far off as the measured ones are large. Against 19 etch rates of Si, Ge and their compounds, each taken as one site's barrier, it's 27 kJ/mol (30%) off, and orders only 16 of 21 clear pairs rightly, so it doesn't predict selectivities. Its 22 activation energies are 30 kJ/mol (51%) too low on average. No molecule tested an oxidation, fluoride's attack on Si, or any bond of Si or Ge but Si–O, and nothing tested HfO₂, ZrO₂, a low-k film or any III–V compound but AlN. For Si–Si and Si–H bonds, ωB97M-V's barriers are 4 kJ/mol (5%) off on average against five etch rates of silicon, in baths with no oxidant. Water's own path also runs in such a bath, so a barrier above water's doesn't mean that this etchant slows the step. In our own tests, three new searches in place of the one, with an earlier and less thorough way of following them up, moved 102 barriers by 4 kJ/mol (6%) on average, 13 of them by over 10, and by at most 26. Converging and vibrating the structures again in a triple-zeta basis on every atom moved 21 smaller cases' barriers by 1.2 kJ/mol (1.4%) on average, and by at most 4. The forces leave out the grid's response. Adding it, on a finer grid, moved 34 structures' free energies by 0.3 kJ/mol on average (0.4% of a typical barrier), and by at most 3.", "separate_reactants": {"about": "The zero of every level is the cluster alone at 1 mol/L, and the etchant together with its waters at 1 mol/L, each in the continuum.", "cluster": {"centre": "Si2", "centre's_charge": 1.35, "centre's_neighbours": [{"atoms": "Si2–H5", "group": "H, which leaves", "length_ang": 1.476, "bond_order": 0.89, "charge": -0.18}, {"atoms": "Si2–F1", "group": "F", "length_ang": 1.621, "bond_order": 0.63, "charge": -0.59, "hydrogen_bonds_accepted": 0, "angle_from_the_leaving_atom": 107}, {"atoms": "Si2–F3", "group": "F", "length_ang": 1.621, "bond_order": 0.63, "charge": -0.59, "hydrogen_bonds_accepted": 0, "angle_from_the_leaving_atom": 107}, {"atoms": "Si2–Si4", "group": "SiH₃", "length_ang": 2.346, "bond_order": 0.95, "charge": 0.35, "angle_from_the_leaving_atom": 119}], "highest_filled_eV": -10.514, "lowest_empty_eV": 1.002}, "etchant_with_its_waters": {"molecules": "OH⁻ + 3 H₂O", "highest_filled_eV": -9.85}}, "mechanism": "associative: the centre takes a new group, and the bond breaks afterwards", "lowest_path_found": [{"point": "the reactants' complex", "molecules": "Si₂H₄F₂ + OH⁻ + 3 H₂O", "free_energy_at_25_C_kJ_per_mol": {"ωB97M-V": 33.6, "PBE0-D3(BJ)": 36.7, "r²SCAN-D4": 32.3, "LC-ωPBE-D3(BJ)": 36.7, "CCSD(T)": 37.0, "ωB97M-V in C-PCM": 36.9}, "energy_without_thermal_terms_by_ωB97M-V_kJ_per_mol": -23.0, "centre": "Si2", "centre's_charge": 1.33, "centre's_neighbours": [{"atoms": "Si2–H5", "group": "H, which leaves", "length_ang": 1.471, "bond_order": 0.89, "charge": -0.18}, {"atoms": "Si2–F1", "group": "F", "length_ang": 1.627, "bond_order": 0.62, "charge": -0.59, "hydrogen_bonds_accepted": 0, "angle_from_the_leaving_atom": 106}, {"atoms": "Si2–F3", "group": "F", "length_ang": 1.625, "bond_order": 0.62, "charge": -0.58, "hydrogen_bonds_accepted": 0, "angle_from_the_leaving_atom": 107}, {"atoms": "Si2–Si4", "group": "SiH₃", "length_ang": 2.345, "bond_order": 0.95, "charge": 0.35, "angle_from_the_leaving_atom": 122}]}, {"point": "held point 1", "what": "No lower saddle was found for this part, in which Si2–O6 forms and H17 moves from O6 to O8. In its place this is the structure relaxed with Si2–O6 held apart, from which DFT falls to the bonded side when it's let go.", "force_left_on_that_bond_eV_per_ang": 0.06, "free_energy_at_25_C_kJ_per_mol": {"ωB97M-V": 33.5, "PBE0-D3(BJ)": 33.3, "r²SCAN-D4": 31.9, "LC-ωPBE-D3(BJ)": 34.9, "CCSD(T)": 34.5, "ωB97M-V in C-PCM": 39.2}, "energy_without_thermal_terms_by_ωB97M-V_kJ_per_mol": -18.2, "note": "By ωB97M-V, with the thermal terms, it lies under a neighbouring minimum, and so is no barrier from that side.", "centre": "Si2", "centre's_charge": 1.34, "centre's_neighbours": [{"atoms": "Si2–H5", "group": "H, which leaves", "length_ang": 1.475, "bond_order": 0.89, "charge": -0.17}, {"atoms": "Si2–F1", "group": "F", "length_ang": 1.621, "bond_order": 0.63, "charge": -0.59, "hydrogen_bonds_accepted": 0, "angle_from_the_leaving_atom": 107}, {"atoms": "Si2–F3", "group": "F", "length_ang": 1.624, "bond_order": 0.62, "charge": -0.58, "hydrogen_bonds_accepted": 1, "angle_from_the_leaving_atom": 107}, {"atoms": "Si2–Si4", "group": "SiH₃", "length_ang": 2.348, "bond_order": 0.95, "charge": 0.35, "angle_from_the_leaving_atom": 119}, {"atoms": "Si2–O6", "group": "OH₂", "length_ang": 3.768, "bond_order": 0, "charge": -0.89, "hydrogen_bonds_accepted": 0, "angle_from_the_leaving_atom": 71}], "other_imaginary_modes_counted_as_real_per_cm": ["13i"]}, {"point": "intermediate 1", "what": "an adduct", "molecules": "Si₂H₅OF₂⁻ + 3 H₂O", "free_energy_at_25_C_kJ_per_mol": {"ωB97M-V": -57.8, "PBE0-D3(BJ)": -49.6, "r²SCAN-D4": -53.0, "LC-ωPBE-D3(BJ)": -53.7, "CCSD(T)": -50.8, "ωB97M-V in C-PCM": -60.6}, "energy_without_thermal_terms_by_ωB97M-V_kJ_per_mol": -132.3, "centre": "Si2", "centre's_charge": 1.32, "centre's_neighbours": [{"atoms": "Si2–H5", "group": "H, which leaves", "length_ang": 1.486, "bond_order": 0.85, "charge": -0.23}, {"atoms": "Si2–F1", "group": "F", "length_ang": 1.741, "bond_order": 0.45, "charge": -0.67, "hydrogen_bonds_accepted": 0, "angle_from_the_leaving_atom": 91}, {"atoms": "Si2–F3", "group": "F", "length_ang": 1.792, "bond_order": 0.41, "charge": -0.65, "hydrogen_bonds_accepted": 1, "angle_from_the_leaving_atom": 89}, {"atoms": "Si2–Si4", "group": "SiH₃", "length_ang": 2.358, "bond_order": 0.9, "charge": 0.26, "angle_from_the_leaving_atom": 123}, {"atoms": "Si2–O7", "group": "OH", "length_ang": 1.701, "bond_order": 0.67, "charge": -0.88, "hydrogen_bonds_accepted": 1, "angle_from_the_leaving_atom": 118}]}, {"point": "saddle 1", "what": "Between the two ends of its descents, Si2–H5 breaks, H13 moves from O6 to O7, H14 moves from O7 to O9 and H18 moves from O9 to H5.", "unstable_mode_per_cm": "644i", "that_mode_mostly_changes": ["O9–H18", "H5–H18"], "free_energy_at_25_C_kJ_per_mol": {"ωB97M-V": 20.0, "PBE0-D3(BJ)": 13.0, "r²SCAN-D4": -2.8, "LC-ωPBE-D3(BJ)": 25.6, "CCSD(T)": 29.4, "ωB97M-V in C-PCM": 13.6}, "energy_without_thermal_terms_by_ωB97M-V_kJ_per_mol": -38.6, "centre": "Si2", "centre's_charge": 1.55, "centre's_neighbours": [{"atoms": "Si2–H5", "group": "H₂, which leaves", "length_ang": 2.057, "bond_order": 0.19, "charge": -0.3}, {"atoms": "Si2–F1", "group": "F", "length_ang": 1.655, "bond_order": 0.55, "charge": -0.62, "hydrogen_bonds_accepted": 0, "angle_from_the_leaving_atom": 173}, {"atoms": "Si2–F3", "group": "F", "length_ang": 1.638, "bond_order": 0.58, "charge": -0.59, "hydrogen_bonds_accepted": 1, "angle_from_the_leaving_atom": 82}, {"atoms": "Si2–Si4", "group": "SiH₃", "length_ang": 2.326, "bond_order": 0.92, "charge": 0.32, "angle_from_the_leaving_atom": 72}, {"atoms": "Si2–O6", "group": "OH", "length_ang": 1.627, "bond_order": 0.8, "charge": -0.93, "hydrogen_bonds_accepted": 0, "angle_from_the_leaving_atom": 89}], "other_changing_bonds": [{"atoms": "H5–H18", "length_ang": 0.958, "bond_order": 0.52}, {"atoms": "O9–H18", "length_ang": 1.314, "bond_order": 0.35}]}, {"point": "the products' complex", "molecules": "Si₂H₅O₂F₂⁻ + H₂ + 2 H₂O", "free_energy_at_25_C_kJ_per_mol": {"ωB97M-V": -146.8, "PBE0-D3(BJ)": -128.7, "r²SCAN-D4": -144.7, "LC-ωPBE-D3(BJ)": -138.4, "CCSD(T)": -142.1, "ωB97M-V in C-PCM": -155.9}, "energy_without_thermal_terms_by_ωB97M-V_kJ_per_mol": -198.2, "centre": "Si2", "centre's_charge": 1.6, "centre's_neighbours": [{"atoms": "Si2–H5", "group": "H₂, which leaves", "length_ang": 3.6, "bond_order": 0, "charge": 0.0}, {"atoms": "Si2–F1", "group": "F", "length_ang": 1.714, "bond_order": 0.47, "charge": -0.66, "hydrogen_bonds_accepted": 0}, {"atoms": "Si2–F3", "group": "F", "length_ang": 1.766, "bond_order": 0.44, "charge": -0.67, "hydrogen_bonds_accepted": 0}, {"atoms": "Si2–Si4", "group": "SiH₃", "length_ang": 2.35, "bond_order": 0.87, "charge": 0.26}, {"atoms": "Si2–O8", "group": "OH", "length_ang": 1.691, "bond_order": 0.68, "charge": -0.89, "hydrogen_bonds_accepted": 1}, {"atoms": "Si2–O9", "group": "OH", "length_ang": 1.694, "bond_order": 0.67, "charge": -0.88, "hydrogen_bonds_accepted": 1}]}], "barrier": {"at_25_C_kJ_per_mol": {"ωB97M-V": 77.8, "PBE0-D3(BJ)": 62.6, "r²SCAN-D4": 50.2, "LC-ωPBE-D3(BJ)": 79.3, "CCSD(T)": 80.2, "ωB97M-V in C-PCM": 74.2}, "range_over_the_methods_kJ_per_mol": 30.0, "that_range_as_percent_of_ωB97M-V's_barrier": 39, "by_ωB97M-V_it_runs": "from intermediate 1 to saddle 1", "its_parts_by_ωB97M-V_kJ_per_mol": {"energy_in_a_vacuum": 76.0, "the_continuum": 17.6, "zero_point_energy": -16.6, "thermal_enthalpy": -2.6, "minus_T_times_entropy": 3.3}, "the_same_rise_by_the_structures'_B3LYP-D4_kJ_per_mol": 70.3}, "rates": [{"celsius": 25, "barrier_by_ωB97M-V_kJ_per_mol": 77.8, "log10_of_the_rate_per_second_with_1_mol_per_L_of_etchant": {"ωB97M-V": -0.8, "PBE0-D3(BJ)": 1.8, "r²SCAN-D4": 4.0, "LC-ωPBE-D3(BJ)": -1.1, "CCSD(T)": -1.3, "ωB97M-V in C-PCM": -0.2}}, {"celsius": 80, "barrier_by_ωB97M-V_kJ_per_mol": 78.3, "log10_of_the_rate_per_second_with_1_mol_per_L_of_etchant": {"ωB97M-V": 1.3, "PBE0-D3(BJ)": 3.5, "r²SCAN-D4": 5.4, "LC-ωPBE-D3(BJ)": 1.1, "CCSD(T)": 0.9, "ωB97M-V in C-PCM": 1.8}}], "another_path": {"mechanism": "associative: the centre takes a new group, and the bond breaks afterwards", "points": ["the reactants' complex", {"point": "held point 2", "what": "No lower saddle was found for this part, in which Si2–O7 forms. In its place this is the structure relaxed with Si2–O7 held apart, from which DFT falls to the bonded side when it's let go.", "force_left_on_that_bond_eV_per_ang": 0.13, "free_energy_at_25_C_kJ_per_mol": {"ωB97M-V": 41.7, "PBE0-D3(BJ)": 43.9, "r²SCAN-D4": 38.4, "LC-ωPBE-D3(BJ)": 46.1, "CCSD(T)": 45.7, "ωB97M-V in C-PCM": 45.0}, "energy_without_thermal_terms_by_ωB97M-V_kJ_per_mol": -19.1, "centre": "Si2", "centre's_charge": 1.33, "centre's_neighbours": [{"atoms": "Si2–H5", "group": "H, which leaves", "length_ang": 1.474, "bond_order": 0.89, "charge": -0.18}, {"atoms": "Si2–F1", "group": "F", "length_ang": 1.625, "bond_order": 0.62, "charge": -0.59, "hydrogen_bonds_accepted": 0, "angle_from_the_leaving_atom": 106}, {"atoms": "Si2–F3", "group": "F", "length_ang": 1.62, "bond_order": 0.63, "charge": -0.59, "hydrogen_bonds_accepted": 0, "angle_from_the_leaving_atom": 107}, {"atoms": "Si2–Si4", "group": "SiH₃", "length_ang": 2.35, "bond_order": 0.95, "charge": 0.35, "angle_from_the_leaving_atom": 119}, {"atoms": "Si2–O7", "group": "OH₂", "length_ang": 3.366, "bond_order": 0, "charge": -0.86, "hydrogen_bonds_accepted": 0, "angle_from_the_leaving_atom": 71}]}, {"point": "intermediate 2", "what": "an adduct", "molecules": "Si₂H₆OF₂ + OH⁻ + 2 H₂O", "free_energy_at_25_C_kJ_per_mol": {"ωB97M-V": 22.8, "PBE0-D3(BJ)": 20.8, "r²SCAN-D4": 14.3, "LC-ωPBE-D3(BJ)": 23.9, "CCSD(T)": 32.2, "ωB97M-V in C-PCM": 17.3}, "energy_without_thermal_terms_by_ωB97M-V_kJ_per_mol": -42.9, "centre": "Si2", "centre's_charge": 1.31, "centre's_neighbours": [{"atoms": "Si2–H5", "group": "H, which leaves", "length_ang": 1.478, "bond_order": 0.86, "charge": -0.21}, {"atoms": "Si2–F1", "group": "F", "length_ang": 1.712, "bond_order": 0.49, "charge": -0.66, "hydrogen_bonds_accepted": 0, "angle_from_the_leaving_atom": 93}, {"atoms": "Si2–F3", "group": "F", "length_ang": 1.651, "bond_order": 0.58, "charge": -0.61, "hydrogen_bonds_accepted": 0, "angle_from_the_leaving_atom": 115}, {"atoms": "Si2–Si4", "group": "SiH₃", "length_ang": 2.349, "bond_order": 0.93, "charge": 0.31, "angle_from_the_leaving_atom": 126}, {"atoms": "Si2–O7", "group": "OH₂", "length_ang": 1.937, "bond_order": 0.4, "charge": -0.75, "hydrogen_bonds_accepted": 0, "angle_from_the_leaving_atom": 85}]}, {"point": "saddle 2", "what": "Between the two ends of its descents, H14 moves from O7 to O6 and H17 moves from O6 to O8.", "unstable_mode_per_cm": "521i", "that_mode_mostly_changes": ["O8–H17", "O6–H17"], "free_energy_at_25_C_kJ_per_mol": {"ωB97M-V": 18.5, "PBE0-D3(BJ)": 14.8, "r²SCAN-D4": 7.1, "LC-ωPBE-D3(BJ)": 18.4, "CCSD(T)": 28.9, "ωB97M-V in C-PCM": 11.9}, "energy_without_thermal_terms_by_ωB97M-V_kJ_per_mol": -41.7, "note": "By ωB97M-V, with the thermal terms, it lies under a neighbouring minimum, and so is no barrier from that side.", "centre": "Si2", "centre's_charge": 1.32, "centre's_neighbours": [{"atoms": "Si2–H5", "group": "H, which leaves", "length_ang": 1.479, "bond_order": 0.86, "charge": -0.22}, {"atoms": "Si2–F1", "group": "F", "length_ang": 1.716, "bond_order": 0.48, "charge": -0.66, "hydrogen_bonds_accepted": 0, "angle_from_the_leaving_atom": 92}, {"atoms": "Si2–F3", "group": "F", "length_ang": 1.653, "bond_order": 0.58, "charge": -0.61, "hydrogen_bonds_accepted": 0, "angle_from_the_leaving_atom": 115}, {"atoms": "Si2–Si4", "group": "SiH₃", "length_ang": 2.35, "bond_order": 0.92, "charge": 0.3, "angle_from_the_leaving_atom": 126}, {"atoms": "Si2–O7", "group": "OH₂", "length_ang": 1.918, "bond_order": 0.41, "charge": -0.76, "hydrogen_bonds_accepted": 0, "angle_from_the_leaving_atom": 85}], "other_changing_bonds": [{"atoms": "O6–H14", "length_ang": 1.481, "bond_order": 0.23}, {"atoms": "O6–H17", "length_ang": 1.137, "bond_order": 0.51}, {"atoms": "O7–H14", "length_ang": 1.048, "bond_order": 0.61}, {"atoms": "O8–H17", "length_ang": 1.309, "bond_order": 0.36}]}, "intermediate 1", "saddle 1", "the products' complex"], "barrier_at_25_C_kJ_per_mol": {"ωB97M-V": 77.8, "PBE0-D3(BJ)": 62.6, "r²SCAN-D4": 50.2, "LC-ωPBE-D3(BJ)": 79.3, "CCSD(T)": 80.2, "ωB97M-V in C-PCM": 74.2}}, "net_reaction": {"about": "That bond's reaction with the neutral reagent, between separate molecules in the continuum with no explicit water, each at 1 mol/L but for water, which is pure. Against eight measured equilibria, ωB97M-V's net reactions are 28 kJ/mol (109%) too favourable for the four in which HF replaces a borate's OH, and 6 (47%) off on average for the rest.", "smiles": "F[SiH](F)[SiH3] + O >> O[Si](F)(F)[SiH3] + [H][H]", "free_energy_at_25_C_kJ_per_mol": {"ωB97M-V": -97.5, "PBE0-D3(BJ)": -89.7, "r²SCAN-D4": -102.9, "LC-ωPBE-D3(BJ)": -93.2, "CCSD(T)": -96.3, "ωB97M-V in C-PCM": -105.3}, "energy_without_thermal_terms_by_ωB97M-V_kJ_per_mol": -83.4}, "other_saddles_or_held_points": {"about": "These are the structures' own B3LYP-D4 energies, with no thermal terms, above the reactants' complex. None is on the paths above.", "list": [{"between": ["intermediate 1", "an intermediate with the bond broken and a new group on the centre"], "is_a_saddle": false, "energy_kJ_per_mol": -9.2, "changing_bonds_ang": ["Si–H 3.02"]}, {"between": ["the products' complex", "an intermediate with the bond broken and a new group on the centre"], "is_a_saddle": true, "energy_kJ_per_mol": 5.2, "changing_bonds_ang": ["H–H 1.10", "O–H 1.06", "O–H 1.45", "O–H 1.17"]}, {"between": ["an intermediate with the bond broken and a new group on the centre", "an intermediate with the bond broken and a new group on the centre"], "is_a_saddle": false, "energy_kJ_per_mol": 19.8, "changing_bonds_ang": ["Si–O 3.37"]}]}, "starts_in_the_search": 7873, "series": ["Si–H, with F or SiH₃ on the centre, in which what changes is the number of SiH₃ groups on the centre", "Si(SiH₃)–H, with H or F on the centre, in which what changes is the number of F groups on the centre", "Si(SiH₃)F₂–H with each etchant"], "structures_ang": {"the separate cluster": ["F 0.744 1.172 1.769", "Si -0.167 1.025 0.436", "F 0.447 2.118 -0.592", "Si 0.087 -1.126 -0.465", "H -1.520 1.492 0.795", "H -0.664 -1.192 -1.743", "H 1.530 -1.375 -0.700", "H -0.457 -2.113 0.500"], "the reactants' complex": ["F -1.411 -2.163 2.267", "Si -0.704 -1.158 1.201", "F 0.489 -2.063 0.571", "Si -2.293 -0.666 -0.452", "H -0.064 -0.108 2.008", "O -0.886 2.097 0.366", "O 2.855 0.448 1.313", "O 1.286 1.110 -0.667", "O 1.326 -1.028 -2.178", "H -3.365 0.171 0.138", "H -2.879 -1.969 -0.869", "H -1.685 -0.010 -1.629", "H -0.036 1.733 -0.066", "H 2.237 0.718 0.551", "H 2.310 0.522 2.110", "H 1.733 1.819 -1.151", "H -1.390 2.486 -0.363", "H 1.307 -0.191 -1.599", "H 1.170 -1.749 -1.551"], "held point 1": ["F -2.380 -3.213 0.571", "Si -1.837 -1.700 0.779", "F -2.331 -0.924 -0.560", "Si 0.507 -1.733 0.910", "H -2.604 -1.130 1.903", "O -1.000 1.961 1.079", "O 2.983 1.209 -0.307", "O 0.554 1.846 -1.015", "O -0.348 0.023 -2.651", "H 0.881 -2.811 1.860", "H 0.986 -0.426 1.415", "H 1.068 -2.018 -0.432", "H -0.489 1.559 1.796", "H 2.035 1.468 -0.576", "H 2.899 0.872 0.596", "H 0.561 2.719 -1.432", "H -0.384 1.919 0.268", "H -0.003 0.746 -2.024", "H -1.097 -0.367 -2.178"], "intermediate 1": ["F -2.173 -1.336 1.249", "Si -0.442 -1.223 1.391", "F 1.343 -1.129 1.526", "Si -0.653 1.107 1.689", "H -0.443 -2.186 2.523", "O 2.713 0.210 -0.476", "O -0.291 -1.849 -0.183", "O -1.358 -0.243 -2.115", "O 0.716 1.549 -1.909", "H -1.324 1.404 2.991", "H 0.627 1.870 1.691", "H -1.518 1.712 0.635", "H 2.261 -0.251 0.258", "H 0.631 -1.959 -0.461", "H -1.366 -0.717 -2.960", "H -0.058 0.942 -2.012", "H -1.028 -0.900 -1.452", "H 0.369 2.318 -1.431", "H 1.994 0.682 -0.953"], "saddle 1": ["F -0.767 -3.050 -0.872", "Si -0.460 -1.438 -0.648", "F -1.583 -1.209 0.522", "Si -0.945 -0.519 -2.728", "H -0.290 0.606 -0.498", "O 1.054 -1.570 -0.066", "O 2.581 0.463 0.763", "O -1.321 0.517 2.919", "O 0.400 1.801 1.306", "H -1.278 -1.519 -3.784", "H -2.102 0.402 -2.580", "H 0.238 0.258 -3.177", "H 1.601 -0.786 0.220", "H 1.837 1.080 1.046", "H 3.042 0.217 1.579", "H -1.585 -0.185 2.304", "H -0.694 1.068 2.374", "H -0.022 1.132 0.257", "H 0.294 2.734 1.064"], "the products' complex": ["F 0.237 -0.644 -1.035", "Si -0.582 0.219 0.199", "F -1.407 1.128 1.469", "Si -2.581 -0.985 -0.076", "H -0.201 -3.261 1.036", "O 2.228 2.092 -1.614", "O 3.211 0.371 0.411", "O 0.609 -0.260 1.300", "O -0.305 1.655 -0.656", "H -3.693 -0.069 -0.469", "H -3.008 -1.623 1.204", "H -2.541 -2.067 -1.101", "H 2.281 1.694 -2.496", "H -0.658 2.440 -0.210", "H 2.974 0.972 -0.328", "H 2.338 0.095 0.765", "H 0.459 0.086 2.192", "H 1.292 1.950 -1.328", "H -0.655 -3.793 0.736"], "held point 2": ["F -0.678 3.563 -1.067", "Si -0.662 2.081 -0.402", "F 0.454 1.288 -1.268", "Si 0.014 2.243 1.843", "H -1.970 1.483 -0.723", "O 1.771 -1.414 0.621", "O -0.916 -0.902 1.137", "O 1.119 -1.932 -1.801", "O -1.414 -1.659 -1.502", "H 0.477 3.632 2.093", "H 1.127 1.300 2.103", "H -1.141 1.948 2.723", "H 2.288 -0.596 0.595", "H -1.222 -1.173 0.240", "H 0.058 -1.048 1.079", "H 1.379 -2.831 -2.049", "H 1.555 -1.634 -0.369", "H -1.832 -2.527 -1.594", "H -0.404 -1.823 -1.660"], "intermediate 2": ["F -1.465 3.362 -0.207", "Si -1.016 1.719 -0.028", "F 0.291 1.904 -1.021", "Si -0.650 1.900 2.285", "H -2.249 1.236 -0.685", "O -0.739 -1.615 -2.013", "O -0.567 -0.159 0.121", "O 1.622 -2.423 -1.610", "O 1.887 -0.950 0.436", "H 0.462 1.024 2.746", "H -1.880 1.474 3.011", "H -0.346 3.295 2.702", "H -1.327 -2.382 -1.951", "H -0.754 -0.720 -0.711", "H 0.388 -0.414 0.362", "H 2.218 -2.157 -2.324", "H 0.239 -1.987 -1.905", "H 2.040 -1.531 1.196", "H 1.846 -1.577 -0.404"], "saddle 2": ["F -1.466 3.341 -0.213", "Si -1.019 1.693 -0.036", "F 0.280 1.885 -1.041", "Si -0.651 1.895 2.276", "H -2.261 1.222 -0.686", "O -0.706 -1.563 -1.988", "O -0.574 -0.167 0.108", "O 1.560 -2.409 -1.643", "O 1.911 -0.968 0.477", "H 0.441 1.003 2.755", "H -1.890 1.505 3.007", "H -0.318 3.288 2.680", "H -1.318 -2.311 -1.926", "H -0.726 -0.740 -0.756", "H 0.364 -0.411 0.382", "H 2.123 -2.143 -2.385", "H 0.344 -1.986 -1.878", "H 2.052 -1.570 1.222", "H 1.854 -1.564 -0.356"]}, "run_times": ["search by a learned potential (OrbMol-v2) plus a model of solvation, 2 runs (11 to 19 atoms): 298 to 1,156 s each on 16 vCPUs (AMD EPYC).", "convergence of saddles, with the descents to their ends, by B3LYP-D4 in C-PCM water, in PySCF, 7 runs (19 atoms): 128 to 753 s each on 8 vCPUs (AMD EPYC).", "relaxation of the lowest candidates by B3LYP-D4 in C-PCM water, in PySCF, 4 runs (19 atoms): 145 to 647 s each on 8 vCPUs (AMD EPYC).", "vibrations by B3LYP-D4 in C-PCM water, in PySCF, 8 runs (19 atoms): 216 to 298 s each on 16 vCPUs (AMD EPYC, Intel Xeon).", "search by a learned potential (OrbMol-v2) plus a model of solvation, 4 runs (2 to 9 atoms): 10 to 184 s each on 4 vCPUs (AMD EPYC).", "relaxation of the lowest candidates by B3LYP-D4 in C-PCM water, in PySCF, 5 runs (2 to 11 atoms): 12 to 108 s each on 4 vCPUs (AMD EPYC).", "vibrations by B3LYP-D4 in C-PCM water, in PySCF, 5 runs (2 to 11 atoms): 4 to 101 s each on 4 vCPUs (AMD EPYC).", "def2-TZVPD single points in PySCF, in four functionals in SMD water, and in ωB97M-V also in C-PCM and a vacuum, 13 runs (2 to 19 atoms): 5 to 424 s each on 4 vCPUs (AMD EPYC)."]}